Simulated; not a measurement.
{"formula": "Li4TiF7", "space_group": "Imm2", "property": "orbital make-up of the electronic states", "method": {"name": "r²SCAN+U (U = 1.4 eV on Ti), with Löwdin's projections of the states", "program": "our DFT code", "known_error": "In our tests on eleven compounds of Cr to Ni, VASP's U, which acts on other orbitals than our DFT code's, gave the d states 1 to 9 points more of the valence edge, in one made the lowest empty state another band's, and moved the d states' centre up by up to 0.4 eV and the anion's p down by up to 0.6 in the five where those were compared, while another choice of orbitals often changes a share by 10 to 60% of itself."}, "notes": ["Our DFT code projects the states on free atoms' orbitals, made orthogonal by Löwdin's method, and our own script averages over energy, so counts and shares are approximate.", "A shell's centre is the mean energy of the middle 80% of its filled states, over all its element's atoms, and its marks are the means around their 10% and 90% points. Its count includes its share of the bonds, so a formally empty shell has one too.", "What a shell has below the lowest energy that is counted, as in the 2s bands of N, O and F, is left out, so its count can be short.", "Energies are from the valence-band top, and states are counted down to −12 eV. A shell may have gaps between its marks, so its centre is a mean and needn't be a level. Weight in a distant band can pull a mark far out, and the centre too.", "The U lowers the filled states of the shell that it acts on and raises the empty ones, so these figures depend on its size.", "The shares of the highest filled and the lowest empty state are means over any states that are degenerate with them. Those within 0.3 eV can differ, since a flatter band nearby can outweigh that state.", "The rest of the states lies in shells that aren't named, such as most elements' outer s, or in no orbital, as between the atoms. Most metals' empty p shells aren't projected on, so their neighbours' counts and shares take in part of that weight.", "The remaining notes are on the crystal's structure and ground state.", "In our tests on five chlorides and bromides, the gap in r²SCAN with a U was up to 1.5 eV too narrow. We have tested no fluoride, whose gap may be several eV too narrow.", "r²SCAN+U can choose the wrong magnetic order, or give one to a crystal that really has none.", "A U can give moments to a compound with one d electron that really has none, as it does the metal SrVO₃, and VO₂, whose ions really pair.", "With a U, an order of the d orbitals can distort a crystal far more than it really does."], "caution": "The crystal's structure or ground state is in some doubt; see the notes after the results.", "values": {"filled_shells": {"Ti 3d": {"electrons_per_atom": 1.9, "centre_eV": -3.57, "lower_mark_eV": -6.7, "upper_mark_eV": 0.0}, "F 2p": {"electrons_per_atom": 5.7, "centre_eV": -5.58, "lower_mark_eV": -6.6, "upper_mark_eV": -4.7}}, "shares_within_0.3_eV_of_the_valence_band_top_percent": {"Ti 3d": 84, "F 2p": 14, "the rest": 2}, "shares_within_0.3_eV_of_the_conduction_band_bottom_percent": {"Ti 3d": 89, "F 2p": 9, "the rest": 2}, "shares_of_the_highest_filled_state_percent": {"Ti 3d": 84, "F 2p": 15, "the rest": 1}, "shares_of_the_lowest_empty_state_percent": {"Ti 3d": 87, "F 2p": 9, "the rest": 5}, "other_spins_edge_below_the_valence_band_top_eV": 4.39, "other_spins_edge_above_the_conduction_band_bottom_eV": 0.68, "top_and_bottom_have_opposite_spins": false}, "structure": {"cell": {"a": 5.836, "b": 5.923, "c": 8.374}, "sites": [["Li", "4c", 0.2524, 0, 0], ["Li", "4d", 0, 0.2493, 0.2532], ["Ti", "2a", 0, 0, 0.6275], ["F", "2a", 0, 0, 0.3859], ["F", "2a", 0, 0, 0.8686], ["F", "2b", 0, 0.5, 0.3736], ["F", "8e", 0.2354, 0.2419, 0.627]], "relaxed_in": "r²SCAN+U (U = 1.4 eV on Ti)", "starting_structure": "a calculated one, made by putting other elements into a structure from the Materials Project or the Crystallography Open Database and relaxing it with the learned potential PET-OMat"}, "ground_state": {"method": "r²SCAN+U", "program": "our DFT code", "energy_above_hull_meV_per_atom": 27, "magnetic_order": "ferromagnetic", "kind_of_order_is_decided_in_this_method": false}, "notes_on_the_results": {"notes": ["The remaining notes are on the crystal's structure and ground state.", "The crystal's relaxation began in space group F-43m with 12 atoms in the primitive cell, and didn't keep that symmetry.", "The magnetic order is undecided, since the lowest states are too close to rank with confidence.", "The gap depends on the order: in r²SCAN+U and on the same k-points, another state, with opposed spins and no net moment, has a gap that is 0.06 eV wider.", "The electrons with a U may settle in several states, and this is the lowest that a search found in this cell."]}, "run_times": {"this_property": ["Our DFT code, r²SCAN+U single point with density of states (12 atoms, 6×6×6 k-mesh, 13×13×13 k-mesh for the density of states, spin-polarised): 86 s on 16 vCPUs (Intel Xeon)."]}}